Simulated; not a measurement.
{"formula": "Co5Ge", "space_group": "Cmmm", "property": "magnetic ground state among collinear orders", "method": {"name": "r²SCAN", "program": "dft", "known_error": "On metals of V to Ni other than oxides and halides in our tests, it told rightly whether a magnet has a net moment or is an antiferromagnet in 82 of 96, made strong magnets' net moments 14% too large on average, and gave moments to 13 of 22 that have no magnetic order. Its competing phases and elements may have used one too. Put on one zero, their energies agreed within 0.13 meV per atom in nine of ten, but about one magnetic run in fifty ended in another state."}, "notes": ["The moments are spins alone, and a site's is that within a sphere whose radius is about 0.4 of its atom's shortest bond.", "A label such as Co1 counts that element's sites, in the structure's order.", "Moments that are too large can reverse the polarisation's sign, as they do in iron.", "r²SCAN puts the magnetic metals Cr, Fe and Co too low in energy beside many of their compounds, so one that has been made can seem unstable, most of all where that element is among its competing phases.", "In our tests r²SCAN made most magnetic metals' net moments too large, a few by over half. A weak moment can be several times too large, and even a large one may not be real."], "caution": "Some of these results are doubtful; see the notes after them.", "values": {"magnetic_order": "ferromagnetic", "kind_of_order_is_decided_in_this_method": true, "net_moment_μB_per_formula_unit": 8.53, "magnetisation_T": 1.46, "site_moments_μB": {"Co1": 1.72, "Co2": 1.81, "Co3": 1.82}, "spin_polarisation_at_fermi_level_percent": -44, "list_of_orders": [{"order": "parallel spins", "energy_meV_per_magnetic_atom": 0}, {"order": "spins opposed in none of the Co3–Co3 pairs at 2.43 Å, none of the Co2–Co2 pairs at 2.44 Å and half of the Co2–Co3 pairs at 2.44 Å", "energy_meV_per_magnetic_atom": 136}, {"order": "spins opposed in half of the Co3–Co3 pairs at 2.43 Å, half of the Co2–Co2 pairs at 2.44 Å and none of the Co2–Co3 pairs at 2.44 Å", "energy_meV_per_magnetic_atom": 138}, {"order": "spins opposed in all of the Co3–Co3 pairs at 2.43 Å, none of the Co2–Co2 pairs at 2.44 Å and half of the Co2–Co3 pairs at 2.44 Å", "energy_meV_per_magnetic_atom": 175}]}, "structure": {"cell": {"a": 3.592, "b": 10.497, "c": 3.604}, "sites": [["Co", "2a", 0, 0, 0], ["Co", "4i", 0, 0.3288, 0], ["Co", "4j", 0, 0.1718, 0.5], ["Ge", "2c", 0.5, 0, 0.5]], "relaxed_in": "r²SCAN", "starting_structure": "a calculated one from the Alexandria database"}, "ground_state": {"method": "r²SCAN", "program": "dft", "energy_above_hull_meV_per_atom": 69}, "notes_on_the_results": {"notes": ["By their coarse meshes of k-points, the list's energies can be several meV off.", "The polarisation is averaged over about 0.1 eV, and is negative since it favours the minority spin.", "This is the lowest state found from 27 collinear starts. The list's distances and energies, per Co, are from rougher runs with fewer k-points, on the structure relaxed from parallel spins. With the two compared states relaxed and with the full k-points, the best other state lies 117 meV per Co higher. The list leaves out further states, from +158 up."]}}